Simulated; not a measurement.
{"material": "amorphous SiO₂/largely crystalline HfO₂ with an oxide layer of Pm, at 10.9×10¹⁴ cations/cm²", "family": "thinner and thicker dipole layers between amorphous silica and largely crystalline hafnia", "design": {"dopant": "Pm", "codopant": null, "share": 50, "cations": 12}, "added_cations_1e14_per_cm2": {"Pm": 10.88}, "method": "Learned potentials made this structure. NEP89 quenched the two films, and PET-MAD relaxed them, and then, with every mass set to 25 u, melted the middle of the stack at 5000 K, held it at 3200 K for 4.5 ps, cooled it to 1400 K in 9 ps and then to 100 K, and relaxed it. r²SCAN in our DFT code at 500 eV (PAW, Γ point, dipole correction) then relaxed it for up to 12 steps, towards 0.12 eV/Å. Atoms tagged 0 stayed where the potentials put them, and those tagged 2 moved as one body. The undoped stacks' and crystalline oxides' values were calculated beforehand in our DFT code, with the same PAW files. A threshold shift is the vacuum step of a blank, which is the same stack with a layer of HfO₂, less this stack's. The learned potential is poor for open 4f shells, so it melted La in place of Pm, and only the DFT relaxation tells the two apart. There Pm is trivalent, with its 4f electrons held in the core, so their levels are left out of the gap. The blank's layer has as many cations as this one. What HSE06 adds to the blank is taken from a blank with eight. No cell was tested for whether bonds still join the silica to the hafnia.", "check_against_measurements": "At this dose the method failed its check. With La, Al and Y, mean shifts from the blank were 0.37 V off, where predicting no shift gives 0.29, though the three came out in the measured order. From the stack with no layer, which wasn't the check's zero, they were 0.20 V off. The measured values were interpolated or scaled from other doses, and the other elements and quantities are unchecked at this one. No measured shift was compared for Pm.", "limits": "There is no silicon channel, gate metal or fixed charge, and the layer was put at the interface by hand. The potentials have no explicit long-range electrostatics. PET-MAD's energies favour large dipoles more than r²SCAN's do, so it probably exaggerates differences between layers. The slab's free faces can set its gap. The melt's height is fixed by an assumed volume for each oxide, which the added thickness mostly repeats.", "note": "This is one small glass. Its step scatters from glass to glass by 0.6 to 1.2 V, depending on the layer, so only the mean of many is a prediction. A state's shares are as our DFT code divides it among the atoms, and another division would give other shares.", "caution": "Some of these results are doubtful; see the notes after them.", "zero_of_the_shifts": "The blank only adds HfO₂ to HfO₂, which should shift nothing, yet its vacuum step lies 0.41 ± 0.05 V from that of the stack with no layer, for an unknown cause. So the zero of these shifts is unsure by about that much, and those from the blank were mostly more negative than the measured ones.", "threshold_shift_of_all_cells_V": {"mean": -0.833, "standard_error": 0.078, "cells": 128, "mean_from_the_stack_with_no_layer": -0.423}, "r2SCAN": {"vacuum_step_hafnia_less_silica_eV": -1.333, "slab_gap_eV": 4.135, "highest_filled_state_shares": {"O": 0.93, "Si": 0.0, "Hf": 0.01, "Pm": 0.06}, "lowest_empty_state_shares": {"O": 0.4, "Si": 0.0, "Hf": 0.59, "Pm": 0.01}, "threshold_shift_V": 0.191, "largest_force_left_eV_per_angstrom": 0.109, "dopants": {"Pm": {"effective_coordination_number": 5.97, "oxygen_bond_angstrom": 2.395, "share_of_its_oxygens_on_Si": 0.33, "share_of_its_oxygens_on_Hf": 0.55}}, "Si_O_Si_bridges": 43, "oxygens_on_one_Si": 10, "O_O_bonds": 0}, "structure_from_the_learned_potentials": {"cell_angstrom": [10.5, 10.5, 31.0], "elements": "O O O O O O Si O Si Si Si O O O O O Si Si Si O O O O O O Si Si Si O O O Si O O O O Si O O O O Si O O O O Si Si O O Si Si O O Si O O O O O Si Si Si Si O O O Si O O O Si O O Hf O O Hf O Hf O O O Hf O Hf O O O O Hf O Hf Hf Hf Hf O O O O O O Hf O O O Hf O Hf O O O O Hf O O Hf Hf O O O Hf O O Hf O Hf O O O Hf Hf O O O Hf Hf O O O O Hf O O Pm O O Pm Pm O Pm O O Pm O O Pm O O Pm O O O Pm O Pm O O Pm Pm O O O Pm", "tags": "101110011011010001010010011000100001011110010000100011110011111001010101211122122221221112212111211211222111121122221212211221122111221221112221111111111111111111111111111111", "positions_angstrom": [[8.175, 2.641, 10.01], [5.072, 6.774, 6.647], [5.946, 5.726, 10.095], [4.08, 8.847, 13.965], [6.84, 8.198, 11.066], [7.881, 7.636, 6.31], [1.552, 8.604, 6.652], [4.432, 7.503, 9.847], [4.3, 5.834, 9.839], [4.148, 9.952, 6.485], [7.136, 9.764, 11.422], [2.176, 9.899, 12.518], [2.979, 3.093, 6.554], [10.228, 9.094, 12.336], [3.766, 5.393, 8.377], [9.77, 1.144, 8.742], [4.413, 2.364, 6.786], [2.698, 8.483, 13.181], [8.202, 1.289, 9.145], [7.947, 4.106, 12.015], [1.189, 4.68, 8.136], [5.832, 3.13, 6.478], [10.063, 3.47, 14.034], [2.469, 7.542, 7.517], [9.342, 5.638, 5.589], [9.243, 9.117, 13.632], [4.754, 1.275, 11.752], [9.357, 4.074, 6.035], [6.7, 7.83, 8.501], [0.802, 9.751, 7.516], [1.184, 6.474, 10.065], [0.252, 5.694, 8.997], [4.373, 0.968, 5.937], [9.897, 6.681, 7.997], [2.63, 5.498, 6.054], [7.864, 9.753, 12.898], [3.447, 0.871, 8.939], [7.014, 2.257, 13.861], [0.711, 10.104, 10.246], [2.756, 7.454, 11.969], [1.144, 5.471, 12.564], [7.42, 2.819, 6.758], [1.883, 1.278, 8.756], [3.327, 5.206, 10.952], [0.444, 3.66, 5.948], [4.423, 2.023, 8.374], [1.805, 4.212, 6.679], [0.62, 0.262, 8.755], [4.144, 1.285, 13.231], [3.784, 10.035, 8.077], [9.432, 7.019, 6.456], [6.34, 7.835, 6.924], [1.997, 2.928, 13.559], [9.536, 4.978, 9.856], [6.068, 7.377, 9.9], [9.773, 10.067, 14.817], [8.34, 2.939, 5.349], [7.462, 1.465, 7.691], [0.401, 1.148, 12.634], [3.768, 0.884, 10.53], [0.525, 2.84, 12.888], [9.03, 3.775, 10.81], [2.022, 6.111, 11.422], [3.541, 6.37, 7.102], [8.438, 3.956, 7.433], [7.745, 0.041, 10.118], [2.795, 9.296, 5.78], [6.619, 3.369, 12.699], [5.598, 9.187, 6.36], [5.667, 2.62, 11.57], [0.24, 7.899, 5.913], [0.726, 10.253, 11.844], [7.683, 3.028, 23.632], [3.697, 1.319, 21.964], [0.901, 6.674, 21.081], [8.952, 7.6, 14.078], [7.682, 10.03, 23.633], [3.844, 1.275, 24.13], [2.386, 5.478, 15.736], [1.179, 6.524, 25.225], [7.727, 1.277, 25.59], [10.211, 6.526, 23.831], [10.21, 3.026, 23.833], [5.105, 2.656, 21.158], [2.474, 4.774, 25.601], [1.179, 3.024, 25.225], [8.634, 8.226, 17.35], [3.677, 8.385, 22.017], [6.56, 1.422, 21.738], [7.726, 4.776, 25.588], [6.434, 3.023, 25.219], [1.117, 1.035, 21.511], [9.096, 4.775, 24.117], [8.206, 2.971, 21.511], [1.912, 3.044, 21.531], [7.18, 9.988, 21.57], [0.033, 1.274, 25.646], [5.223, 6.092, 20.314], [9.976, 6.473, 19.76], [5.287, 1.273, 25.651], [6.122, 8.604, 20.659], [6.621, 3.966, 20.82], [1.18, 10.023, 25.226], [0.032, 4.776, 25.647], [2.433, 6.528, 23.644], [2.407, 6.724, 19.831], [7.305, 1.459, 18.512], [8.897, 4.74, 22.026], [9.236, 6.234, 17.76], [10.209, 10.024, 23.834], [10.183, 4.182, 17.714], [2.45, 9.714, 16.622], [4.957, 10.024, 23.838], [6.433, 6.523, 25.219], [2.474, 1.278, 25.602], [5.286, 8.273, 25.65], [6.661, 8.486, 17.69], [9.097, 1.275, 24.118], [5.253, 5.676, 16.002], [2.432, 3.029, 23.642], [7.684, 6.528, 23.632], [4.252, 7.767, 20.126], [8.942, 1.3, 17.275], [2.474, 8.277, 25.599], [3.846, 8.274, 24.128], [0.266, 0.214, 19.074], [10.084, 10.266, 20.898], [5.286, 4.774, 25.65], [7.726, 8.276, 25.587], [0.477, 6.959, 17.052], [2.623, 10.074, 21.504], [0.025, 2.193, 18.382], [0.032, 8.273, 25.647], [4.957, 3.024, 23.838], [6.918, 3.049, 17.343], [6.434, 10.023, 25.22], [9.097, 8.274, 24.117], [7.343, 6.462, 18.586], [9.052, 1.126, 22.052], [8.821, 2.525, 19.652], [4.958, 6.523, 23.836], [3.844, 4.774, 24.129], [2.432, 10.03, 23.643], [0.958, 8.8, 21.292], [5.628, 4.789, 18.25], [6.312, 10.455, 17.612], [8.794, 8.66, 21.846], [3.526, 7.691, 16.096], [7.418, 6.42, 21.077], [5.838, 4.549, 13.5], [0.336, 5.985, 14.61], [4.15, 1.411, 15.79], [5.288, 2.071, 19.299], [8.54, 3.014, 15.655], [1.682, 2.84, 19.474], [6.136, 8.411, 15.79], [2.142, 0.775, 14.689], [5.768, 10.483, 11.864], [8.534, 5.464, 15.933], [3.401, 1.137, 17.993], [1.202, 1.714, 16.822], [3.665, 3.992, 21.539], [4.788, 7.748, 18.133], [5.761, 0.181, 14.635], [1.022, 4.763, 21.576], [6.873, 6.456, 14.566], [3.439, 9.813, 19.733], [8.139, 10.396, 19.87], [1.888, 5.0, 18.061], [3.935, 3.892, 15.035], [10.433, 3.242, 11.43], [1.699, 8.001, 14.356], [3.671, 3.721, 17.478], [0.056, 9.493, 16.985]]}, "structure_after_r2SCAN": {"cell_angstrom": [10.5, 10.5, 31.0], "elements": "O O O O O O Si O Si Si Si O O O O O Si Si Si O O O O O O Si Si Si O O O Si O O O O Si O O O O Si O O O O Si Si O O Si Si O O Si O O O O O Si Si Si Si O O O Si O O O Si O O Hf O O Hf O Hf O O O Hf O Hf O O O O Hf O Hf Hf Hf Hf O O O O O O Hf O O O Hf O Hf O O O O Hf O O Hf Hf O O O Hf O O Hf O Hf O O O Hf Hf O O O Hf Hf O O O O Hf O O Pm O O Pm Pm O Pm O O Pm O O Pm O O Pm O O O Pm O Pm O O Pm Pm O O O Pm", "tags": "101110011011010001010010011000100001011110010000100011110011111001010101211122122221221112212111211211222111121122221212211221122111221221112221111111111111111111111111111111", "positions_angstrom": [[8.146, 2.664, 9.953], [5.072, 6.774, 6.647], [5.962, 5.694, 10.082], [3.878, 8.83, 13.936], [6.861, 8.155, 11.046], [7.881, 7.636, 6.31], [1.552, 8.604, 6.652], [4.441, 7.472, 9.848], [4.313, 5.802, 9.838], [4.148, 9.952, 6.485], [7.119, 9.726, 11.427], [1.984, 9.744, 12.481], [2.979, 3.093, 6.554], [10.027, 8.972, 12.111], [3.766, 5.393, 8.377], [9.77, 1.144, 8.742], [4.413, 2.364, 6.786], [2.554, 8.348, 13.123], [8.202, 1.289, 9.145], [7.882, 4.037, 11.994], [1.189, 4.68, 8.136], [5.832, 3.13, 6.478], [9.967, 3.429, 13.983], [2.469, 7.542, 7.517], [9.342, 5.638, 5.589], [9.161, 8.89, 13.494], [4.719, 1.185, 11.712], [9.357, 4.074, 6.035], [6.7, 7.83, 8.501], [0.802, 9.751, 7.516], [1.206, 6.457, 10.045], [0.252, 5.694, 8.997], [4.373, 0.968, 5.937], [9.897, 6.681, 7.997], [2.63, 5.498, 6.054], [7.776, 9.665, 12.933], [3.447, 0.871, 8.939], [6.952, 2.052, 13.712], [0.697, 10.056, 10.199], [2.796, 7.328, 11.935], [1.127, 5.334, 12.49], [7.42, 2.819, 6.758], [1.883, 1.278, 8.756], [3.337, 5.117, 10.912], [0.444, 3.66, 5.948], [4.423, 2.023, 8.374], [1.805, 4.212, 6.679], [0.62, 0.262, 8.755], [4.064, 1.222, 13.157], [3.784, 10.035, 8.077], [9.432, 7.019, 6.456], [6.34, 7.835, 6.924], [1.893, 2.77, 13.562], [9.547, 4.972, 9.874], [6.076, 7.346, 9.892], [9.88, 9.743, 14.64], [8.34, 2.939, 5.349], [7.462, 1.465, 7.691], [0.264, 1.037, 12.604], [3.72, 0.801, 10.514], [0.425, 2.729, 12.881], [9.002, 3.755, 10.799], [2.022, 6.004, 11.39], [3.541, 6.37, 7.102], [8.438, 3.956, 7.433], [7.741, 0.054, 10.148], [2.795, 9.296, 5.78], [6.558, 3.218, 12.616], [5.598, 9.187, 6.36], [5.637, 2.51, 11.448], [0.24, 7.899, 5.913], [0.565, 10.153, 11.786], [7.087, 2.715, 23.18], [3.109, 1.026, 21.496], [0.63, 6.386, 20.756], [8.851, 7.354, 13.848], [7.086, 9.716, 23.18], [3.248, 0.961, 23.677], [2.203, 5.288, 15.585], [0.583, 6.21, 24.772], [7.13, 0.963, 25.137], [9.615, 6.212, 23.378], [9.614, 2.712, 23.38], [4.578, 2.31, 20.613], [1.877, 4.461, 25.148], [0.583, 2.71, 24.772], [8.49, 8.05, 17.067], [2.958, 7.994, 21.573], [5.972, 1.182, 21.413], [7.13, 4.463, 25.135], [5.837, 2.71, 24.766], [0.516, 0.726, 21.039], [8.5, 4.461, 23.664], [7.646, 2.667, 21.048], [1.421, 2.709, 21.076], [6.631, 9.763, 21.167], [-0.563, 0.961, 25.193], [4.871, 5.837, 19.917], [9.628, 6.22, 19.505], [4.69, 0.96, 25.198], [5.53, 8.266, 20.652], [6.131, 3.555, 20.135], [0.583, 9.71, 24.773], [-0.564, 4.462, 25.194], [1.836, 6.214, 23.191], [2.048, 6.382, 19.394], [6.913, 1.301, 18.033], [8.286, 4.442, 21.579], [8.986, 6.082, 17.53], [9.613, 9.71, 23.381], [9.912, 3.911, 17.371], [2.341, 9.462, 16.397], [4.361, 9.711, 23.385], [5.837, 6.21, 24.766], [1.878, 0.964, 25.149], [4.69, 7.96, 25.198], [6.534, 8.399, 17.354], [8.5, 0.961, 23.665], [5.019, 5.576, 15.759], [1.835, 2.715, 23.189], [7.088, 6.215, 23.179], [3.856, 7.501, 19.751], [8.576, 1.254, 16.792], [1.878, 7.963, 25.146], [3.249, 7.96, 23.675], [-0.249, -0.136, 18.589], [9.509, 9.957, 20.384], [4.69, 4.46, 25.197], [7.129, 7.962, 25.134], [0.266, 6.699, 16.814], [2.033, 9.763, 21.055], [-0.327, 1.896, 17.928], [-0.564, 7.96, 25.194], [4.361, 2.711, 23.385], [6.541, 2.978, 17.028], [5.837, 9.71, 24.767], [8.501, 7.961, 23.664], [7.08, 6.374, 18.312], [8.42, 0.752, 21.587], [8.479, 2.115, 19.293], [4.362, 6.21, 23.383], [3.248, 4.46, 23.676], [1.835, 9.717, 23.19], [0.373, 8.511, 20.814], [5.374, 4.732, 17.911], [6.157, 10.336, 16.877], [8.216, 8.361, 21.386], [3.445, 7.443, 15.844], [7.031, 6.255, 20.69], [5.751, 4.34, 13.464], [0.202, 5.781, 14.477], [3.917, 1.289, 15.647], [4.905, 1.463, 18.872], [8.252, 3.01, 15.419], [1.385, 2.47, 19.034], [6.016, 8.161, 15.462], [2.057, 0.596, 14.506], [5.708, 10.376, 11.828], [8.288, 5.331, 15.689], [2.997, 0.829, 17.69], [0.944, 1.352, 16.486], [3.181, 3.675, 21.118], [4.626, 7.708, 17.847], [5.573, 0.019, 14.553], [0.532, 4.428, 21.123], [6.744, 6.284, 14.354], [2.956, 9.519, 19.352], [7.464, 10.004, 19.322], [1.588, 4.699, 17.762], [3.77, 3.685, 14.967], [10.375, 3.146, 11.406], [1.567, 7.735, 14.238], [3.475, 3.591, 17.319], [0.061, 9.093, 16.672]]}, "notes_on_the_results": {"known_limit": "Where our DFT code holds a lanthanide's 4f shell in the core, it uses pslibrary's PAW files with an added f projector. That projector was set by agreement with VASP, so a repeat in VASP isn't wholly independent. "}, "run_times": ["melt and quench of 2 cells with the learned potential PET-MAD, 64 runs (174 atoms): 4,081 to 6,000 s each on 4 vCPUs (AMD EPYC).", "r²SCAN relaxation in our DFT code, 128 runs (174 atoms): 169 to 997 s each on 16 vCPUs (AMD EPYC, Intel Xeon).", "HSE06 single point in our DFT code, 4 runs (174 atoms): 548 to 1,548 s each on 16 vCPUs (AMD EPYC, Intel Xeon)."]}